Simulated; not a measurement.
{"formula": "SrZnAsH", "space_group": "P3m1", "property": "band gap", "method": {"name": "HSE06, without phonons or spin–orbit coupling, but for the values that name the coupling", "program": "dft", "known_error": "In our tests on 150 semiconductors to which it gave 1 to 4 eV, HSE06 missed the measured gap by 0.3 eV on average, and was up to about 1 eV too narrow in ionic ones."}, "structure": {"cell": {"a": 4.209, "c": 4.834}, "sites": [["Sr", "1a", 0, 0, 0], ["Zn", "1b", "1/3", "2/3", 0.4469], ["As", "1c", "2/3", "1/3", 0.5597], ["H", "1b", "1/3", "2/3", 0.0929]], "relaxed_in": "r²SCAN", "starting_structure": "a calculated one from the Alexandria database"}, "values": {"band_gap_eV": 2.07, "gap_type": "indirect", "valence_top_at": "A", "conduction_bottom_at": "Γ", "least_direct_gap_eV": 2.13, "least_direct_gap_at": "A", "band_gap_with_spin_orbit_eV": 2.04}, "ground_state": {"method": "r²SCAN", "program": "dft", "energy_above_hull_meV_per_atom": 0, "band_gap_eV": 1.66, "magnetic_order": "none"}, "notes_on_the_results": {"notes": ["The gap with spin–orbit coupling is HSE06's, less the 0.03 eV that the coupling takes from the gap in r²SCAN on this structure."]}, "run_times": {"this_property": ["HSE06 single point with band energies (4 atoms, 144 k-points, bands at 1 k-point): 14 s on 16 vCPUs (Intel Xeon).", "r²SCAN+SOC single point with band energies (4 atoms, 144 k-points, with a search for the band edges over many further k-points): 15 s on 4 vCPUs (Intel Xeon).", "Together these used 4.7 vCPU-minutes.", "Of these, the runs added for a study of the band edges with spin–orbit coupling (methods run: r²SCAN+SOC) used 60 vCPU-seconds.", "A calculation may also rest on runs that weren't added for it."]}}